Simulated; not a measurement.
{"formula": "BaEr2ZnO5", "space_group": "Pnma", "property": "elastic stiffness", "method": {"name": "r²SCAN, from the stresses under strains of about 1% with the atoms relaxed, at 0 K", "program": "our DFT code", "known_error": "In our tests of r²SCAN on semiconductors and insulators without moments, the bulk modulus was typically 6% from the measured one (167 crystals), and the shear modulus 4%, mostly too high (57)."}, "notes": ["The constants are the independent ones, in Voigt's notation, with x along a and y in the plane of a and b.", "The first three moduli are a polycrystal's, as Hill's means of Reuss's and Voigt's bounds, and they give the sound speeds and the Debye temperature. The hydrostatic bulk modulus is a single crystal's, in the limit of zero pressure. The minimum conductivity is Cahill's estimate of what vibrations alone would carry in the same solid fully disordered, at high temperature, and isn't the crystal's.", "An elastically stable crystal can still have unstable vibrations.", "With 4f held in the core, any softening from those electrons' order or their response to a strain is left out. In our tests on 19 such crystals of trivalent lanthanides, eight of them elements, the bulk modulus was typically 4% from the measured one.", "The remaining notes are on the crystal's structure and ground state.", "Er is calculated as trivalent, with its 4f electrons held in the core, so their moment and levels are left out. Its PAW file is pslibrary's, regenerated with an added f projector that was set by agreement with VASP.", "The gap in r²SCAN is usually too narrow, but the 4f levels that are left out, above all Pr's and Tb's, can really lie inside a wide gap, and make the real one narrower still."], "values": {"bulk_modulus_GPa": 146, "shear_modulus_GPa": 73.1, "young_modulus_GPa": 188, "poisson_ratio": 0.29, "elastically_stable": true, "elastic_constants_GPa": {"C11": 260, "C12": 75.4, "C13": 106, "C22": 320, "C23": 73.1, "C33": 228, "C44": 60.5, "C55": 97.9, "C66": 44.2}, "density_g_per_cm3": 8.46, "hydrostatic_bulk_modulus_GPa": 145, "bulk_modulus_bounds_GPa": [145, 146], "shear_modulus_bounds_GPa": [68.8, 77.4], "universal_anisotropy_index": 0.63, "bulk_over_shear_modulus": 1.99, "young_moduli_along_x_y_z_GPa": [205, 288, 179], "linear_compressibilities_along_x_y_z_per_TPa": [2.14, 1.99, 2.75], "longitudinal_sound_speed_km_per_s": 5.36, "transverse_sound_speed_km_per_s": 2.94, "mean_sound_speed_km_per_s": 3.28, "debye_temperature_K": 410, "minimum_lattice_thermal_conductivity_W_per_m_K": 1.1}, "structure": {"cell": {"a": 12.22, "b": 5.662, "c": 7}, "sites": [["Ba", "4c", 0.1007, 0.25, 0.0776], ["Er", "4c", 0.2079, 0.25, 0.6207], ["Er", "4c", 0.4255, 0.25, 0.9008], ["Zn", "4c", 0.3492, 0.25, 0.309], ["O", "4c", 0.3984, 0.25, 0.5771], ["O", "8d", 0.0658, 0.5014, 0.6645], ["O", "8d", 0.2247, 0.0002, 0.3605]], "relaxed_in": "r²SCAN", "starting_structure": "a measured one from the Crystallography Open Database"}, "ground_state": {"method": "r²SCAN", "program": "our DFT code", "energy_above_hull_meV_per_atom": 1, "magnetic_order_without_4f_moments": "none"}, "run_times": {"this_property": ["Our DFT code, r²SCAN relaxation in a fixed cell for the elastic constants, 7 runs (36 atoms, 40 k-points): from 23 s (4 steps) to 74 s (6 steps) on 16 vCPUs, summing to 4.5 min."]}}